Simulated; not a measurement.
{"formula": "PtBi3Te", "space_group": "P2_1/m", "property": "plasma frequency and Fermi velocity", "method": {"name": "r²SCAN+rVV10", "program": "The DFT code and BoltzTraP2 26.3.1", "known_error": "In our tests on 28 metals, its plasma frequencies missed the measured ones by 13% in the median and were mostly too high, most of all in the magnets Fe and FeSn, at 1.7 and 2.6 times the measured."}, "notes": ["BoltzTraP2 interpolated the bands from 552 irreducible k-points. The sums over the Fermi surface are at 300 K, without spin–orbit coupling. The plasma frequency is Drude's, unscreened. All electrons are taken to have one mean free path λ, which isn't calculated. Correlations that make electrons heavier are left out."], "caution": "The crystal's structure or ground state is in some doubt; see the notes after the results.", "values": {"plasma_frequency_eV": 3.02, "rms_fermi_velocity_1e5_m_per_s": 5.92, "resistivity_times_mean_free_path_1e-16_ohm_m2": 33.5, "lowest_plasma_frequency_eV": 2.01, "highest_plasma_frequency_eV": 3.63, "resistivity_times_mean_free_path_along_best_axis_1e-16_ohm_m2": 24.4, "resistivity_times_mean_free_path_along_worst_axis_1e-16_ohm_m2": 65.7}, "structure": {"cell": {"a": 9.353, "b": 4.2, "c": 8.725, "beta": 122.06}, "sites": [["Pt", "2e", -0.0274, 0.25, 0.3708], ["Bi", "2e", 0.1138, 0.25, 0.1494], ["Bi", "2e", 0.2308, 0.25, 0.8433], ["Bi", "2e", 0.7566, 0.25, 0.4932], ["Te", "2e", 0.5211, 0.25, 0.7822]], "relaxed_in": "r²SCAN+rVV10", "starting_structure": "a calculated one from the Alexandria database"}, "ground_state": {"method": "r²SCAN+rVV10", "program": "dft", "energy_above_hull_meV_per_atom": 103, "magnetic_order": "none"}, "notes_on_the_results": {"notes": ["The plasma frequency is 3.63 eV along b, 3.19 at 14° from the normal to the bc plane and 2.01 at 14° from c, with a root mean square of 3.02. On their own k-mesh, these sums have 0.29 states per eV and atom at the Fermi level.", "The resistivity times λ is 24.4 × 10⁻¹⁶ Ω m² along b, 30.0 at 14° from the normal to the bc plane and 65.7 at 14° from c, with a harmonic mean of 33.5.", "The remaining notes are on the crystal's structure and ground state.", "The crystal's relaxation moved far from the starting structure."]}, "run_times": {"this_property": ["r²SCAN+rVV10 single point with band energies, 5 runs (10 atoms, 150 k-points): from 12 s (bands at 80 k-points) to 33 s (bands at 320 k-points) on 16 vCPUs (AMD EPYC), summing to 2.1 min.", "BoltzTraP2, band interpolation and Boltzmann transport, 3 runs (10 atoms): from 3 s (6 bands, 80 irreducible k-points) to 5 s (7 bands, 552 irreducible k-points) on 4 vCPUs (Intel Xeon), summing to 11 s.", "Together these used 35 vCPU-minutes."]}}